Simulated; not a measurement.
{"formula": "C19H16N2O2S", "space_group": "P-1", "property": "Bader charges", "method": {"name": "r²SCAN+rVV10, with Bader's analysis of the density", "program": "our DFT code", "known_error": "In our tests on over 100 crystals, our DFT code's and VASP's mean charges of an element differed by 0.01 e in the median, and by about 0.3 e at most, in perchlorates, where our DFT code's match a calculation with all the electrons."}, "notes": ["Sites are numbered by element in the order of the structure's list, and are given only where an element's atoms differ by 0.05 e or more.", "A Bader charge is not an oxidation state: in a salt it's usually smaller, and in an alloy it also counts how the atoms share the space.", "Our own script averages the atoms' charges, and gives any maximum of the density on a bond between two like atoms of a non-metal or metalloid to those atoms.", "The remaining notes are on the crystal's structure and ground state.", "In a crystal of molecules, the gap in r²SCAN+rVV10 was typically 35 to 45% narrower than by G₀W₀ in our tests."], "values": {"mean_charges_e": {"C": 0.2, "H": 0.06, "O": -1.18, "N": -1.26, "S": 0.2}, "charges_of_unlike_sites_e": {"C1": -0.03, "C2": -0.02, "C3": -0.03, "C4": -0.03, "C5": 0.51, "C6": 0.02, "C7": 1.0, "C8": 0.46, "C9": -0.04, "C10": -0.03, "C11": 0.49, "C12": 0.0, "C13": 1.52, "C14": 0.17, "C15": -0.01, "C16": -0.03, "C17": -0.04, "C18": -0.09, "C19": -0.04, "H1": 0.06, "H2": 0.11, "H3": 0.05, "H4": 0.05, "H5": 0.07, "H6": 0.06, "H7": 0.05, "H8": 0.05, "H9": 0.07, "H10": 0.03, "H11": 0.04, "H12": 0.03, "H13": 0.13, "H14": 0.03, "H15": 0.04, "H16": 0.05, "N1": -1.22, "N2": -1.3}, "mean_basin_volumes_Å3": {"C": 9.8, "H": 6.5, "O": 15.5, "N": 13.1, "S": 26.1}}, "structure": {"cell": {"a": 7.32, "b": 10.321, "c": 12.069, "alpha": 110.39, "beta": 96.89, "gamma": 112.24}, "sites": [["C", "2i", 0.0149, 0.3681, 0.3073], ["C", "2i", 0.0231, 0.9264, 0.7451], ["C", "2i", 0.0523, 0.1452, 0.1807], ["C", "2i", 0.062, 0.705, 0.6202], ["C", "2i", 0.0713, 0.293, 0.2063], ["C", "2i", 0.0829, 0.8545, 0.6453], ["C", "2i", 0.1602, 0.923, 0.5634], ["C", "2i", 0.1978, 0.297, 0.0345], ["C", "2i", 0.199, 0.7347, 0.2009], ["C", "2i", 0.2314, 0.6872, 0.0856], ["C", "2i", 0.2555, 0.944, 0.4025], ["C", "2i", 0.2854, 0.8927, 0.2809], ["C", "2i", 0.3161, 0.2245, 0.6914], ["C", "2i", 0.3176, 0.0928, 0.4884], ["C", "2i", 0.358, 0.4779, 0.6911], ["C", "2i", 0.3489, 0.7953, 0.0469], ["C", "2i", 0.4044, 0.0003, 0.241], ["C", "2i", 0.4401, 0.3585, 0.6633], ["C", "2i", 0.4366, 0.9522, 0.1258], ["H", "2i", 0.0319, 0.4836, 0.3269], ["H", "2i", 0.0348, 0.04, 0.7656], ["H", "2i", 0.0607, 0.1974, 0.9639], ["H", "2i", 0.0987, 0.0858, 0.1048], ["H", "2i", 0.1101, 0.6484, 0.5438], ["H", "2i", 0.1059, 0.6501, 0.2302], ["H", "2i", 0.1638, 0.5648, 0.025], ["H", "2i", 0.2055, 0.429, 0.6276], ["H", "2i", 0.2641, 0.3814, -0.0015], ["H", "2i", 0.3114, 0.2598, 0.0598], ["H", "2i", 0.3466, 0.5113, 0.7855], ["H", "2i", 0.3716, 0.7569, 0.9561], ["H", "2i", 0.4027, 0.5889, 0.2767], ["H", "2i", 0.4623, 0.5806, 0.6833], ["H", "2i", 0.4769, 0.1232, 0.3012], ["H", "2i", 0.4656, 0.9617, 0.9006], ["O", "2i", 0.1438, 0.3723, 0.1396], ["O", "2i", 0.2794, 0.2437, 0.7889], ["N", "2i", 0.158, 0.8424, 0.4513], ["N", "2i", 0.257, 0.0821, 0.591], ["S", "2i", 0.4463, 0.28, 0.5038]], "relaxed_in": "r²SCAN+rVV10", "starting_structure": "a measured one from the Crystallography Open Database"}, "ground_state": {"method": "r²SCAN+rVV10", "program": "our DFT code", "energy_above_hull_meV_per_atom": 213, "magnetic_order": "none"}, "notes_on_the_results": {"notes": ["The remaining notes are on the crystal's structure and ground state.", "Its volume ends 8% smaller than in the measured structure from which it began. The calculation leaves out thermal and zero-point expansion."]}, "run_times": {"this_property": ["Our DFT code, r²SCAN+rVV10 single point with Bader charges (80 atoms, 60 k-points): 49 s on 16 vCPUs (AMD EPYC)."]}}